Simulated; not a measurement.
{"formula": "BaSr3O4", "space_group": "Pm-3m", "property": "Bader charges", "method": {"name": "r²SCAN, with Bader's analysis of the density", "program": "our DFT code", "known_error": "In our tests on over 100 crystals, our DFT code's and VASP's mean charges of an element differed by 0.01 e in the median, and by about 0.3 e at most, in perchlorates, where our DFT code's match a calculation with all the electrons."}, "notes": ["A Bader charge is not an oxidation state: in a salt it's usually smaller, and in an alloy it also counts how the atoms share the space.", "Our own script averages the atoms' charges, and gives any maximum of the density on a bond between two like atoms of a non-metal or metalloid to those atoms.", "The remaining notes are on the crystal's structure and ground state.", "The gap in r²SCAN is typically 20 to 30% too narrow, by our tests."], "caution": "The crystal's structure or ground state is in some doubt; see the notes after the results.", "values": {"mean_charges_e": {"Ba": 1.44, "Sr": 1.54, "O": -1.52}, "mean_basin_volumes_Å3": {"Ba": 23.0, "Sr": 17.7, "O": 17.6}}, "structure": {"cell": {"a": 5.272}, "sites": [["Ba", "1a", 0, 0, 0], ["Sr", "3c", 0, 0.5, 0.5], ["O", "1b", 0.5, 0.5, 0.5], ["O", "3d", 0.5, 0, 0]], "relaxed_in": "r²SCAN", "starting_structure": "a calculated one from the Materials Project"}, "ground_state": {"method": "r²SCAN", "program": "our DFT code", "energy_above_hull_meV_per_atom": 43, "magnetic_order": "none"}, "notes_on_the_results": {"notes": ["The remaining notes are on the crystal's structure and ground state.", "Another structure of this formula, one from Alexandria in space group Cmmm, lies 17 meV per atom below the crystal."]}, "run_times": {"this_property": ["Our DFT code, r²SCAN single point with Bader charges (8 atoms, 256 k-points): 5 s on 4 vCPUs (AMD EPYC)."]}}